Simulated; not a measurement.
{"formula": "SmSF", "space_group": "P4/nmm", "property": "electric field gradients and quadrupole couplings", "method": {"name": "r²SCAN", "program": "our DFT code", "known_error": "In our tests on 74 crystals, 83 quadrupole couplings of various elements lay typically 10% from the measured ones, and within 25% four times in five, though small ones can be far off."}, "notes": ["The gradients are for atoms at rest. Vzz is the tensor's principal value of largest size. A coupling is the size of eQVzz/h, for the isotope's tabulated quadrupole moment Q (Stone, IAEA, INDC(NDS)-0833, 2021).", "Any hyperfine field from the 4f moments of Sm is left out.", "The remaining notes are on the crystal's structure and ground state.", "Sm is calculated as trivalent, with its 4f electrons held in the core, so their moment and levels are left out. Its PAW file is pslibrary's, regenerated with an added f projector that was set by agreement with VASP.", "The gap in r²SCAN is typically 20 to 30% too narrow, by our tests."], "structure": {"origin_choice": 2, "cell": {"a": 3.875, "c": 6.878}, "sites": [["Sm", "2c", 0.25, 0.25, 0.2274], ["S", "2c", 0.25, 0.25, 0.6473], ["F", "2a", 0.75, 0.25, 0]], "relaxed_in": "r²SCAN", "starting_structure": "a measured one from the Crystallography Open Database"}, "values": {"sites": {"Sm": {"Vzz_1e21_V_per_m2": null}, "S": {"Vzz_1e21_V_per_m2": -2.66, "asymmetry": 0.0, "Vzz_axis": "along c (towards a neighbouring Sm)", "isotope": "33S", "quadrupole_coupling_size_MHz": 4.46, "highest_NQR_line_MHz": 2.23}, "F": {"Vzz_1e21_V_per_m2": 1.27, "asymmetry": 0.0}}}, "ground_state": {"method": "r²SCAN", "program": "our DFT code", "energy_above_hull_meV_per_atom": 0, "magnetic_order_without_4f_moments": "none"}, "notes_on_the_results": {"notes": ["In 10²¹ V/m², Vzz comes out as +3.37 (asymmetry 0.00) at Sm. That isn't given as a value, since the 4f electrons are frozen as a round shell, which leaves out their own gradient.", "By Löwdin's projections, S's p orbital along the axis of Vzz holds 1.64 electrons, and the two across it 1.58 each on average. These counts move charge from anions to cations, so they compare only between sites with like neighbours, and to about 0.03 electron. In our tests an imbalance of under 0.2 electron followed the gradient poorly."]}, "run_times": {"this_property": ["Our DFT code, r²SCAN single point with electric field gradients (6 atoms, 384 k-points): 5 s on 4 vCPUs (AMD EPYC).", "Our DFT code, r²SCAN single point (6 atoms, 384 k-points): 6 s on 4 vCPUs (AMD EPYC).", "Together these used 44 vCPU-seconds."]}}